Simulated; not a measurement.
{"formula": "Sr2ZnGe3", "space_group": "P6_3/mmc", "property": "electric field gradients and quadrupole couplings", "method": {"name": "r²SCAN", "program": "dft", "known_error": "In our tests on 74 crystals, 83 quadrupole couplings of various elements lay typically 10% from the measured ones, and within 25% four times in five, though small ones can be far off."}, "notes": ["The gradients are for atoms at rest. Vzz is the tensor's principal value of largest size. A coupling is the size of eQVzz/h, for the isotope's tabulated quadrupole moment Q (Stone, IAEA, INDC(NDS)-0833, 2021). A site's number counts its element's sites in the structure's order."], "caution": "Some of these results are doubtful; see the notes after them.", "values": {"sites": {"Sr": {"Vzz_1e21_V_per_m2": 0.95, "asymmetry": 0.0, "isotope": "87Sr", "quadrupole_coupling_size_MHz": 7.0, "highest_NQR_line_MHz": 1.17}, "Zn": {"Vzz_1e21_V_per_m2": 11.5, "asymmetry": 0.0, "Vzz_axis": "along c", "isotope": "67Zn", "quadrupole_coupling_size_MHz": 33.9, "highest_NQR_line_MHz": 10.2}, "Ge1": {"Vzz_1e21_V_per_m2": -0.34, "asymmetry": 0.0, "isotope": "73Ge", "quadrupole_coupling_size_MHz": 1.6, "highest_NQR_line_MHz": 0.267}, "Ge2": {"Vzz_1e21_V_per_m2": -7.23, "asymmetry": 0.0, "isotope": "73Ge", "quadrupole_coupling_size_MHz": 34.3, "highest_NQR_line_MHz": 5.71}}}, "structure": {"cell": {"a": 4.262, "c": 18.937}, "sites": [["Sr", "4e", 0, 0, 0.1312], ["Zn", "2c", "1/3", "2/3", 0.25], ["Ge", "2d", "1/3", "2/3", 0.75], ["Ge", "4f", "1/3", "2/3", 0.0249]], "relaxed_in": "r²SCAN", "starting_structure": "a calculated one, made by putting other elements into a structure from the Materials Project or the Crystallography Open Database and relaxing it with the learned potential PET-OMat"}, "ground_state": {"method": "r²SCAN", "program": "dft", "energy_above_hull_meV_per_atom": 3, "magnetic_order": "none"}, "notes_on_the_results": {"notes": ["At Sr, Ge1 and Ge2, a coarser mesh of k-points may change the gradient by up to a quarter, or by 0.04 × 10²¹ V/m² where it is small.", "The remaining notes are on the crystal's structure and ground state.", "The ground state's bands, in r²SCAN, touch or overlap only slightly, and that functional can close a real gap."]}, "run_times": {"this_property": ["r²SCAN single point with electric field gradients (12 atoms, 900 k-points): 11 s on 16 vCPUs (AMD EPYC).", "r²SCAN single point with electric field gradients (12 atoms, 432 k-points): 25 s on 4 vCPUs (AMD EPYC).", "Together these used 4.6 vCPU-minutes."]}}